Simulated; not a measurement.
{"formula": "Cs2S3", "space_group": "Cmc2_1", "property": "lattice thermal conductivity", "of": {"temperature_K": 600}, "method": {"name": "the phonons' Boltzmann equation with three-phonon, four-phonon and isotope scattering, and wave-like tunnelling between branches, on forces from r²SCAN+rVV10", "program": "The DFT code, phono3py 4.13 and FourPhonon 1.3, with our own scripts for the force constants", "known_error": "In our tests near 300 K, some in PBEsol, crystals that were too anharmonic for this method or had imaginary modes came out at 0.3 to 4 times the measured value."}, "notes": ["An element's sites are numbered in the order in which the structure lists them.", "Wavevectors q are in the reciprocal axes of the conventional cell.", "The remaining notes are on the crystal's structure and ground state.", "The gap in r²SCAN+rVV10 is typically 20 to 30% too narrow, by our tests."], "caution": "Some of these results are doubtful; see the notes after them.", "values": {"conductivity_W_per_m_K": null}, "structure": {"cell": {"a": 7.619, "b": 11.006, "c": 7.957}, "sites": [["Cs", "4a", 0, 0.0704, 0], ["Cs", "4a", 0, 0.3983, 0.7738], ["S", "4a", 0, 0.2938, 0.3053], ["S", "8b", 0.2204, 0.3346, 0.1599]], "relaxed_in": "r²SCAN+rVV10", "starting_structure": "a measured one from the Crystallography Open Database"}, "ground_state": {"method": "r²SCAN+rVV10", "program": "dft", "energy_above_hull_meV_per_atom": 0, "magnetic_order": "none"}, "notes_on_the_results": {"notes": ["The conductivity isn't settled, since in displacements as large as thermal motion's at 600 K the cubic forces are 37.7% of the harmonic ones, and we trust force constants of the lattice at rest only up to 30%. The fitted force constants give no imaginary phonon.", "Its phonons' widths are on average 16.3% of their frequencies, counting none as over 100%, where we trust this perturbation theory only up to 8%. Without four-phonon scattering, whose calculated rates are unsure once they are so high, the mean width would be 8.3%. The solution itself came to 0.42 W/(m K), as a mean over directions. That and the figures below may be far off, and count as no values. In our tests, crystals that were too anharmonic mostly came out at 0.4 to 0.9 times their measured conductivities, but CuI at 4 times. The force constants were fitted to the forces in 142 randomly displaced supercells, with Born charges found by perturbation theory with r²SCAN.", "By direction, the solution came to 0.47 W/(m K) along a, 0.43 along b and 0.34 along c.", "The heat capacity is 1.22 MJ/(m³ K). In displacements as large as classical thermal motion's, the cubic forces are 38% of the harmonic ones. The strongest bonds set that figure, which says little of a loosely held atom. Over all the modes, most of which carry little heat, the phonons' widths are on average 16.3% of their frequencies, and would be 8.3% without four-phonon scattering. Four-phonon collisions make 24% of the scattering of those that carry the heat.", "Half of the heat is carried by phonons below 24 cm⁻¹, and nine tenths below 49, in a spectrum that reaches 465 and whose widest gap runs from 241 to 447. Half is carried by free paths of over 5.4 nm, in modes that hold 1.1% of the heat capacity. Half is carried by phonons that are faster than 1.4 km/s, and half by those that live longer than 3.7 ps. These medians follow whichever modes still carry the heat, so more scattering can raise them.", "By frequency, in steps of 10 cm⁻¹ from zero, the shares of the heat are 11, 29, 25, 16, 8, 3 and 1%, with 5% above 70. By branch, counted from the lowest at each wavevector, the first 6 carry 33, 22, 23, 4, 2 and 4%, and the other 24 together 12%.", "These are the 8 modes with the largest shares of the heat on this mesh of 810 wavevectors, each with its number of equivalent wavevectors, its frequency, speed and lifetime, and their joint share: branch 3 at q = (0, 1/5, 1/9), ×4, 20 cm⁻¹, 2.5 km/s, 9.8 ps, 2.6%; branch 3 at q = (1/9, 0, 0), ×2, 12 cm⁻¹, 2.5 km/s, 20 ps, 2.5%; branch 3 at q = (0, 0, 1/9), ×2, 11 cm⁻¹, 2.4 km/s, 22 ps, 2.3%; branch 1 at q = (0, 0, 1/9), ×2, 7 cm⁻¹, 1.4 km/s, 60 ps, 2.2%; branch 1 at q = (1/9, 1/5, 1/9), ×8, 11 cm⁻¹, 1.5 km/s, 13 ps, 2.0%; branch 3 at q = (0, 1/5, 0), ×2, 15 cm⁻¹, 2.5 km/s, 11 ps, 1.9%; branch 3 at q = (1/9, 1/5, 1/9), ×8, 25 cm⁻¹, 2.5 km/s, 4.1 ps, 1.8%; branch 1 at q = (1/9, 1/5, 0), ×4, 8 cm⁻¹, 1.4 km/s, 23 ps, 1.8%. The modes nearest Γ also stand for the longer waves that the mesh misses, so their shares, and those of the lowest frequencies, depend on the mesh. The four-phonon rates are sampled at random, so the lifetime and share of a mode that is scattered mostly that way can be far off.", "It would be 29% higher without four-phonon scattering, the same with one isotope of each element, and the same by relaxation times, which treat every collision as resisting the flow. Tunnelling between modes gives 38% of it, or 0.16 W/(m K), which is left out of the shares of the heat above. Our own correction for the longest sound waves, which phono3py's mesh samples poorly, gives 8% of the conductivity. In grains of 100 nm, whose walls scatter every phonon, it is 0.38 W/(m K), or 90% as much. That includes 0.16 W/(m K) of tunnelling, which was calculated again with the walls' scattering added to the modes' widths. Of the heat in those grains, tunnelling aside, half is carried below 26 cm⁻¹ and nine tenths below 52, and the lowest three branches carry 75%. With tunnelling, the conductivity within such a grain is 0.45 W/(m K) along a, 0.40 along b and 0.31 along c. Tunnelling isn't calculated again for the mean values without four-phonon scattering and with one isotope of each element, but is held at 0.16 W/(m K).", "By the fitted force constants, the lowest optical mode at Γ is 31 cm⁻¹, with 73% of its kinetic energy on Cs (47% on Cs2 and 26% on Cs1) and 27% on S (23% on S2); and the lowest mode of the waves that double the cell, at q = (1/2, 1/2, 0), is 23 cm⁻¹, with 76% of its kinetic energy on Cs (53% on Cs2 and 24% on Cs1) and 24% on S (17% on S2). Under 40 cm⁻¹ the fit can be off by tens of cm⁻¹, and can hide a weak instability. A mode can be low because its atoms are heavy, so these shares needn't show which atom is held most loosely.", "At 600 K its phonons are strongly damped. Heat then also shifts their frequencies, which is left out, and can change the value by a third or more.", "A separate calculation of its harmonic spectrum, by frozen waves, found no imaginary mode at its own wavevectors."]}, "run_times": {"this_property": ["Drawing of randomly displaced supercells: 1 s on 4 vCPUs (Intel Xeon).", "r²SCAN+rVV10 single point, 146 runs: from 7 s (30 atoms, 2×2×2 k-mesh) to 28 s (50 atoms, 18 k-points) on 16 vCPUs, summing to 27 min.", "r²SCAN DFPT permittivity and Born charges with their ground state (10 atoms, 48 k-points, further k-points of its own for the field's response): 23 s on 16 vCPUs (AMD EPYC).", "phono3py and FourPhonon, phonon Boltzmann transport with three-phonon scattering and randomly sampled four-phonon processes, after a fit of force constants to given forces (10 atoms, 810 three-phonon q-points): 2.6 min on 16 vCPUs (AMD EPYC).", "Together these used 8.1 vCPU-hours."]}}